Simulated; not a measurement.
{"material": "amorphous Hf₇₁Y₁₉Si₁₀ oxide", "nominal_atomic_percent": {"Hf": 24.44, "O": 65.58, "Si": 3.44, "Y": 6.54}, "how_its_cells_were_made": "The learned potential PET-MAD-S 1.6 cooled 6 melts of about 99 atoms (starting temperature 4000 to 4500 K) at 88 to 99 K/ps, with its pressure corrected to DFT's, to 45% of their starting temperature, and then to 300 K in a few ps. VASP, in r²SCAN+rVV10 without spin, then relaxed each glass's atoms and volume at 0 K. Springs kept the hot anions from pairing. So fast a quench leaves more disorder than a real glass has, and the composition may really crystallise or unmix.", "cell": "Number 4 of 6. One cell's values scatter about the glass's.", "atoms_in_the_cell": {"Hf": 25, "O": 67, "Si": 4, "Y": 6}, "structure": {"method": "A learned potential's quench, last relaxed in r²SCAN+rVV10 by our DFT code.", "cubic_cell_side_angstrom": 10.883, "positions_angstrom": {"Hf": [[3.63, 5.73, 9.0], [6.37, 5.69, 10.82], [9.32, 6.83, 1.49], [8.81, 9.9, 10.55], [9.07, 4.62, 8.35], [4.02, 4.46, 5.97], [9.81, 1.88, 6.79], [3.91, 9.18, 6.49], [3.74, 0.26, 3.31], [0.76, 0.19, 10.78], [2.65, 1.44, 6.09], [0.25, 9.16, 6.58], [6.02, 8.69, 9.25], [6.62, 4.32, 3.29], [9.17, 6.56, 5.24], [0.58, 7.89, 9.86], [6.43, 6.5, 6.98], [0.06, 0.58, 3.37], [1.33, 6.2, 6.87], [3.48, 8.11, 0.67], [9.91, 3.86, 3.73], [6.01, 9.83, 1.5], [1.1, 3.28, 8.9], [7.94, 9.88, 6.79], [1.01, 5.08, 0.77]], "O": [[2.18, 8.29, 6.34], [2.58, 4.5, 7.62], [2.48, 4.47, 2.22], [2.06, 9.45, 10.48], [8.39, 3.03, 2.49], [4.69, 7.12, 10.16], [5.88, 4.1, 1.4], [5.71, 0.5, 2.76], [9.87, 1.99, 4.73], [5.04, 4.51, 9.84], [4.81, 9.6, 10.77], [0.72, 2.74, 3.01], [7.97, 9.54, 8.79], [8.31, 5.16, 4.04], [4.37, 6.4, 7.2], [0.28, 7.32, 5.3], [10.41, 6.25, 10.67], [6.44, 2.81, 4.55], [7.21, 8.65, 0.2], [6.61, 8.5, 2.82], [6.22, 8.63, 7.12], [0.28, 9.65, 4.42], [9.19, 8.57, 6.04], [1.65, 7.77, 2.98], [9.97, 8.57, 0.65], [2.54, 10.71, 7.28], [7.86, 0.96, 6.32], [2.42, 4.37, 10.22], [0.08, 3.51, 10.83], [8.46, 6.06, 7.06], [1.0, 2.24, 7.01], [4.78, 8.25, 4.78], [4.79, 1.53, 10.51], [10.86, 7.7, 7.88], [6.77, 6.76, 8.96], [5.01, 5.15, 4.24], [9.16, 0.11, 2.79], [4.19, 0.03, 5.27], [4.19, 2.5, 6.82], [2.06, 6.9, 8.73], [10.49, 4.94, 5.32], [10.65, 9.78, 9.49], [7.1, 0.36, 0.22], [7.19, 2.27, 9.34], [5.8, 0.17, 8.63], [9.77, 7.62, 3.32], [9.74, 0.79, 0.09], [8.45, 3.41, 6.9], [2.54, 5.72, 5.34], [6.97, 9.88, 4.95], [7.54, 6.09, 1.54], [4.14, 8.99, 8.42], [1.87, 1.5, 9.77], [1.95, 0.74, 4.35], [7.1, 7.18, 5.08], [10.03, 10.78, 7.02], [2.87, 3.17, 4.67], [1.89, 6.91, 0.38], [0.13, 4.98, 8.13], [5.96, 4.56, 6.78], [8.05, 4.68, 10.09], [1.17, 0.15, 1.8], [9.98, 2.69, 8.73], [3.94, 9.51, 2.22], [10.46, 5.23, 2.23], [4.42, 6.79, 1.74], [3.3, 2.05, 2.36]], "Si": [[6.25, 1.12, 9.9], [6.37, 8.47, 4.39], [2.31, 3.11, 3.14], [0.37, 8.11, 3.84]], "Y": [[3.55, 10.87, 9.31], [3.52, 6.73, 3.66], [7.59, 1.04, 3.95], [4.05, 3.33, 0.57], [8.8, 2.76, 0.22], [6.43, 2.47, 7.04]]}}, "density": {"method": "The volume that VASP's r²SCAN+rVV10 gave after the learned potential's quench.", "known_error": "It was 4% from the measured density (root mean square) in 45 oxide glasses and dense films.", "g_per_cm3": 7.96}, "thermal_conductivity": {"method": "Calculated by the harmonic theory of Allen and Feldman, in r²SCAN+rVV10 without spin, by our plane-wave PAW DFT code. That relaxed the cell's atoms again at its volume, to 0.003 eV/Å, and found its force constants by perturbation theory, at 500 eV and Γ. They were interpolated to 4×4×4 wavevectors, with the long-ranged forces of the Born charges. A mode's diffusivity sums its couplings to the others by the heat flux, and we gave that sum's delta function a Gaussian's standard deviation of 1.1 meV, which is four spacings of the lower half of the modes. The modes have Bose–Einstein statistics, and the structure is frozen at every temperature. Anharmonicity, the long free paths of sound waves, any electrons' heat and a film's interfaces are left out.", "known_error": "It usually reads low, and it failed its check on films. For about 55 bulk oxide glasses at room temperature, it gave a median 0.8 of the measured value, and 0.65 to 1.1 for eight in ten. About a quarter of those were measured as diffusivities, which we multiplied by our own heat capacities. For 19 oxide and nitride films the median was 0.8 too, but that range was 0.5 to 1.6, and it predicted the changes between one laboratory's films no better than assuming none. In–Zn and In–Ga–Zn oxides read 0.45 to 0.75, and no oxide of Hf or Zr could be checked. Other temperatures are nearly unchecked, and the cold values can be much lower still, as Si₃N₄'s was at 100 K.", "at_300_k_w_per_m_k": 0.764, "along_x_y_and_z_at_300_k_w_per_m_k": [0.791, 0.755, 0.747], "by_temperature_w_per_m_k": {"100 K": 0.39, "150 K": 0.527, "200 K": 0.632, "250 K": 0.709, "300 K": 0.764, "400 K": 0.834, "500 K": 0.873, "600 K": 0.897}}, "dielectric_response": {"method": "Perturbation theory in r²SCAN+rVV10 by our DFT code, on a shifted 2×2×2 mesh, with the ions' part from the harmonic modes at Γ. One soft mode can dominate that part in a cell.", "known_error": "These weren't themselves checked against measurements. In 356 oxide cells both constants were a median 2% above those of a method in VASP, whose static constant erred by about 25% against measured oxides. That one was 1.6 to 1.8 times too high for five of nine films with much La or Zr, and only 0.4 to 0.6 of the four highest measured constants, those of Nb₂O₅, SrTa₂O₆, LaLuO₃ and a bismuth borate.", "electronic_dielectric_constant": 4.02, "static_dielectric_constant": 16.5, "mean_born_charges_e": {"Hf": 4.82, "O": -2.35, "Si": 3.4, "Y": 3.94}}, "run_times": ["r²SCAN+rVV10 relaxation, perturbation theory with a field and Allen–Feldman sums in our DFT code (102 atoms): 795 s on 16 vCPUs (AMD EPYC)."]}